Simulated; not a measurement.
{"formula": "Hf4NiC2", "space_group": "Cmcm", "property": "plasma frequency and Fermi velocity", "method": {"name": "r²SCAN", "program": "The DFT code and BoltzTraP2 26.3.1", "known_error": "In our tests on 28 metals, its plasma frequencies missed the measured ones by 13% in the median and were mostly too high, most of all in the magnets Fe and FeSn, at 1.7 and 2.6 times the measured."}, "notes": ["BoltzTraP2 interpolated the bands from 190 irreducible k-points. The sums over the Fermi surface are at 300 K, without spin–orbit coupling. The plasma frequency is Drude's, unscreened. All electrons are taken to have one mean free path λ, which isn't calculated. Correlations that make electrons heavier are left out."], "structure": {"cell": {"a": 3.3, "b": 10.964, "c": 11.675}, "sites": [["Hf", "4a", 0, 0, 0], ["Hf", "4c", 0, 0.4383, 0.25], ["Hf", "8f", 0, 0.2681, 0.6112], ["Ni", "4c", 0, 0.1122, 0.25], ["C", "8f", 0, 0.3643, 0.0595]], "relaxed_in": "r²SCAN", "starting_structure": "a calculated one from the Alexandria database"}, "values": {"plasma_frequency_eV": 3.22, "rms_fermi_velocity_1e5_m_per_s": 3.91, "resistivity_times_mean_free_path_1e-16_ohm_m2": 19.3, "lowest_plasma_frequency_eV": 1.64, "highest_plasma_frequency_eV": 4.77, "resistivity_times_mean_free_path_along_best_axis_1e-16_ohm_m2": 9.32, "resistivity_times_mean_free_path_along_worst_axis_1e-16_ohm_m2": 64.2}, "ground_state": {"method": "r²SCAN", "program": "dft", "energy_above_hull_meV_per_atom": 33, "magnetic_order": "none"}, "notes_on_the_results": {"notes": ["The plasma frequency is 4.77 eV along a, 2.40 along b and 1.64 along c, with a root mean square of 3.22. On their own k-mesh, these sums have 0.39 states per eV and atom at the Fermi level.", "The resistivity times λ is 9.32 × 10⁻¹⁶ Ω m² along a, 30.7 along b and 64.2 along c, with a harmonic mean of 19.3."]}, "run_times": {"this_property": ["r²SCAN single point with band energies, 3 runs (14 atoms, 240 k-points): from 18 s (bands at 90 k-points) to 56 s (bands at 320 k-points) on 16 vCPUs (Intel Xeon), summing to 99 s.", "BoltzTraP2, band interpolation and Boltzmann transport, 2 runs (14 atoms, 8 bands): 5 s (90 irreducible k-points) and 5 s (190 irreducible k-points) on 4 vCPUs (Intel Xeon).", "Together these used 27 vCPU-minutes."]}}